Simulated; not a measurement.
{"formula": "Ba4SnS5", "space_group": "I4", "property": "barrier to an ion's migration", "of": {"ion": "S", "charge": -2, "mechanism": "vacancy", "path": "the easiest"}, "method": {"name": "r²SCAN+rVV10 in a supercell, on paths from nudged elastic bands in the learned potential PET-MAD", "program": "The DFT code, with UPET 0.3.1 and ASE 3.30 for the paths", "known_error": "For doubly charged ions in crystals without moments we have compared only four barriers with measurements, which plain r²SCAN missed by 0.1 to 0.3 eV, three of them too low."}, "notes": ["The barrier is the least energy, above the lowest form of one isolated vacancy, at which the hops that were found join into an endless path. The energy to make the vacancy, its binding to other defects, and zero-point motion are left out.", "The supercell has 80 atoms and repeats every 14.0 Å, with the crystal's lattice held. The vacancy is made by removing S²⁻, against a uniform background charge, so no polaron goes with it.", "The potential's own figures come from structures that the learned potential PET-MAD relaxed and DFT didn't. The potential was trained on r²SCAN, and has no notion of charge.", "Within one search, any second potential only recalculates the energies, with no atom moved, and its figures aren't given here.", "An element's sites are numbered in the order in which the structure lists them.", "The search follows a limited number of forms and hops, and can miss a lower path.", "Fixed settings of the search for hops, unless a run says otherwise: BFGS relaxes the defect's forms to 0.015 eV/Å or for 150 steps, whichever comes first. Each hop is first relaxed halfway along, in up to 5 of the roomiest ways past the atoms in between. Only hops that may bear on a barrier, and a few more, get a band, by one of those ways. Another way gets one only if its middle lies below that band's top, so a lower way can be missed. A band starts with 5 to 9 images between its ends, and has springs of 1 eV/Å² and the improved tangent. FIRE moves it to 0.3 eV/Å or for 25 steps, and then, with its top image climbing and looser limits for the others, to 0.04 eV/Å or for 80 steps. A band that passes a resting place is split there. A top image that hasn't settled is then moved on its own, by BFGS. A hop is given up if its ends relax to other places, if over 0.12 eV/Å is left on its top image, or if an atom jumps over 2.2 Å between images. In a larger cell BFGS relaxes each form and saddle to 0.01 eV/Å or for 110 steps, with a saddle kept from moving along its unstable mode, or along its band if none is found. It counts as lost there if its fastest atom's distance to one of its 4 nearest neighbours changes by over 0.3 Å. Any band still running 120 minutes into the search is stopped, and so is any relaxation at 180 minutes.", "Fixed settings of the denser bands in PET-MAD: up to 12 hops that still have no saddle, and may decide the easiest path or the barrier that was asked for, get such bands from two starts, and keep the lower. Those have 7 to 35 images between their ends, whatever number the run has set, and springs of 5 eV/Å². FIRE moves them whole for up to 250 steps, and only then do their top images climb, by BFGS. They are given up 220 minutes into the search, and in this potential the search's other two limits on time are 180 minutes longer than usual.", "Fixed settings of DFT's correction of a hop: it takes up to 10 quasi-Newton steps, which start from the potential's force constants and move no atom over 0.2 Å. They end once the next is predicted to change the energy by under 0.02 eV, or 0.06 after the last that is allowed, and that change is added. A saddle whose first forces reach 0.15 eV/Å (rms) is also tested by a step off it, if any step is left.", "The values leave out spin–orbit coupling.", "The remaining notes are on the crystal's structure and ground state.", "The gap in r²SCAN+rVV10 is typically 20 to 30% too narrow, by our tests."], "caution": "Some of these results are doubtful; see the notes after them.", "structure": {"cell": {"a": 9.921, "c": 6.36}, "sites": [["Ba", "8c", 0.1002, 0.2979, 0], ["Sn", "2a", 0, 0, 0.4881], ["S", "2a", 0, 0, 0.0888], ["S", "8c", 0.0968, 0.2942, 0.499]], "relaxed_in": "r²SCAN+rVV10", "starting_structure": "a calculated one from the Alexandria database"}, "values": {"barrier_eV": 1.04, "path_crosses_the_crystal": "in all three directions", "hops_calculated_in_DFT": [{"between": "S2 and S1", "length_Å": 4.03, "saddle_above_the_lowest_form_eV": 0.84}, {"between": "S2 and S2", "length_Å": 4.5, "saddle_above_the_lowest_form_eV": 1.04}, {"between": "S2 and S2", "length_Å": 4.51, "direction": "along ⟨210⟩", "saddle_above_the_lowest_form_eV": 1.14}, {"between": "S2 and S2", "length_Å": 4.5, "saddle_above_the_lowest_form_eV": 1.18}, {"between": "S2 and S1", "length_Å": 4.53, "saddle_above_the_lowest_form_eV": 1.34}], "energy_above_the_lowest_form_eV": {"S2": 0.0, "S1": 0.26}, "neighbours_of_the_moving_ion": {"at_the_limiting_saddle": "3 Ba at 2.87 to 3.14 Å, 1 more Ba at 3.64 Å and 1 Sn at 4.10 Å", "nearest_other_atom_there": "S at 3.78 Å", "nearest_Ba_there_had_they_not_moved": "2.23 to 3.36 Å", "nearest_Ba_when_it_is_on_its_lattice_site": "5 at 3.14 to 3.21 Å"}, "by_the_learned_potential_alone": {"barrier_without_size_correction_eV": null, "energies_along_the_limiting_hop_without_size_correction_eV": [0.18, 0.34, 0.65, 0.95, 1.17, 1.28, 0.95, 0.41, 0.2], "limiting_hop_bows_by_Å": 0.4}}, "ground_state": {"method": "r²SCAN+rVV10", "program": "dft", "energy_above_hull_meV_per_atom": 41, "magnetic_order": "none"}, "notes_on_the_results": {"notes": ["In PET-MAD the perfect supercell is slightly unstable: relaxed from small random shifts, its atoms end up to 0.22 Å from their sites, and its energy falls by 0.5 meV per atom, or 0.04 eV in all. The hops are those of the distorted supercell, with one of each kind standing for the rest, though sites that should be alike differ by 0.02 eV.", "As the potential relaxes it in this supercell, without DFT, the vacancy is lowest at S1. It is 0.16 eV higher at S2.", "The potential's figures are counted from its own lowest form, which it puts 0.18 eV below the one that is lowest in r²SCAN+rVV10.", "The barrier isn't corrected for the strain between the defect and its periodic copies, which is often worth 0.1 eV. The potential's correction, from a cell of 320 atoms (19.8 Å), wasn't applied, since the potential misses r²SCAN+rVV10's energy for a form or saddle here by over 0.2 eV. With the larger cell's energies, the potential's own barrier would go from 1.28 to 1.09 eV. No elastic band was run there, and its forms and saddles were only relaxed again, so one of them may have turned into another. By a sum over point charges, the charge's interaction with its copies makes the barrier too high by about 0.4 eV divided by the static permittivity, which wasn't calculated.", "On the potential's vacancy and saddle, r²SCAN+rVV10 found forces of 0.06 eV/Å (rms). Relaxing them in r²SCAN+rVV10 moved atoms by up to 0.06 Å. That took 1 step for the vacancy and 1 step for the saddle.", "Of 13 candidate hops, the potential has a finished band for 9. With no correction for the cell's size, it has the limiting hop's top at 1.28 eV. The lowest hops that this calculation left to the potential are one from S2 to S2, of 4.35 Å along ⟨210⟩, with its top at 1.70 eV; one from S2 to S2, of 4.49 Å, at 1.77 eV; one from S2 to S1, of 4.85 Å, at 2.01 eV. Those with no finished band include one from S2 to S2, of 6.15 Å in the ab plane, whose roughly relaxed middle lies at 2.74 eV.", "The potential's own barrier has no value, since the vacancy's forms shift against each other by 0.30 eV between supercells of 80 and 320 atoms. Taken as they stand, its energies give 1.28 eV in this supercell."]}, "run_times": {"this_property": ["The learned potential PET-MAD, relaxations and nudged elastic bands for a vacancy's hops, then single points of the smaller cell in PET-OMat (79 atoms, at least 9 paths, minima and saddles relaxed again with 319 atoms): 8.0 min on 16 vCPUs (AMD EPYC).", "The learned potential PET-MAD, finite-difference Hessian to precondition DFT's steps, 7 runs (79 atoms): 51 to 79 s each on 4 vCPUs (AMD EPYC), summing to 7.6 min.", "r²SCAN+rVV10 single point, 16 runs (79 atoms, 1 k-point, charged cell): 11 to 53 s each on 16 vCPUs, summing to 5.0 min.", "Together these used 4.0 vCPU-hours."]}}